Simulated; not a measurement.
{"formula": "CdZn3Se4", "space_group": "Amm2", "property": "point defect", "of": {"defect": "Zn on Cd's site"}, "method": {"name": "r²SCAN+rVV10 supercell at one k-point, searched from several starting structures in PBEsol, corrected for its size, and set against HSE06's band edges", "program": "VASP 6.6.1, with our DFT code for the band edges and the permittivity, and pydefect 0.10.1 for the correction"}, "notes": ["Charges from +2 to −2 were calculated, in a supercell of 48 atoms whose images lie 10.8 Å apart. There, at one mean-value k-point, away from Γ, VASP relaxed 15 defect structures with PBEsol, and then, with r²SCAN+rVV10, the best at each charge that the defect held. A relaxation stops, often at its first step in the second functional, once it is predicted to gain under 4 meV more in the first or 8 meV in the second, and that gain is counted. One that runs out of steps may have up to 50 meV left. The size correction (after Kumagai and Oba) uses a static permittivity of 9.6 to 9.7 by axis.", "An electron that might trap itself beside it wasn't sought. Only the nearest neighbours are listed, so longer bonds may be left out.", "The remaining notes are on the crystal's structure and ground state.", "The gap in r²SCAN+rVV10 is typically 20 to 30% too narrow, by our tests."], "caution": "Some of these results are doubtful; see the notes after them.", "structure": {"cell": {"a": 4.057, "b": 8.147, "c": 11.548}, "sites": [["Cd", "2a", 0, 0, 0], ["Zn", "2a", 0, 0, 0.4969], ["Zn", "4e", 0.5, 0.2486, 0.2477], ["Se", "2b", 0.5, 0, 0.3722], ["Se", "2b", 0.5, 0, 0.8606], ["Se", "4d", 0, 0.2381, 0.6284]], "relaxed_in": "r²SCAN+rVV10", "starting_structure": "a calculated one from the Materials Project"}, "values": {"host_band_gap_eV": 2.03, "stable_charges": [0], "transition_levels": [], "formation_energy_with_fermi_level_at_valence_band_top_eV": {"0": -0.19}, "formation_energy_with_fermi_level_in_mid_gap_eV": -0.19, "growth_for_these_energies": {"favours_the_defect": "most", "chemical_potentials_from_elements_at_0_K_eV": {"Zn": -0.2, "Cd": 0.0}, "in_equilibrium_with": ["the phases into which the crystal would decompose, in its place", "solid CdSe from the Materials Project", "solid ZnSe from the Materials Project"]}}, "ground_state": {"method": "r²SCAN+rVV10", "program": "our DFT code", "energy_above_hull_meV_per_atom": 19, "magnetic_order": "none"}, "notes_on_the_results": {"notes": ["Its formation energy is below zero at every Fermi level, so either the crystal takes up this defect in bulk, or a competing phase that would limit it isn't listed.", "Aligned by the mean electrostatic potential, HSE06's valence-band top lies 0.30 eV below r²SCAN+rVV10's, and its conduction-band bottom 0.27 eV above r²SCAN+rVV10's, whose gap is 1.46 eV with the supercell's settings. Unless it is said below, a deep level stays put while those edges move, so its depth changes by that edge's shift.", "The defect is neutral at every Fermi level, with no level in the gap.", "At a charge of 0, it has 4 Se at 2.43 to 2.45 Å, where Cd had 4 Se at 2.59 Å.", "These energies put the crystal 19 meV per atom above its competing phases of other formulas, which is within the functional's error, so it is taken as level with them, which narrows the chemical potentials' range or fixes them.", "The remaining notes are on the crystal's structure and ground state.", "Another structure of this formula, one from the Materials Project in space group P-43m, lies 6 meV per atom below the crystal."], "on_the_method": {"known_error": "This sort of defect wasn't checked systematically, but donors' levels deeper than 0.1 eV were 0.4 eV from measured ones on average, and anion vacancies' 0.6 eV; formation energies were 0.5 eV off for Schottky and Frenkel pairs, nearly all in halides, and a like calculation of neutral oxygen vacancies was 0.8 eV off."}}, "run_times": {"this_property": ["Our DFT code, r²SCAN single point, 2 runs (8 atoms): 9 s (54 k-points) and 20 s (224 k-points) on 4 vCPUs (AMD EPYC).", "Our DFT code, r²SCAN single point with band energies, 2 runs (8 atoms, 54 k-points): 8 s (bands at 4 k-points) and 14 s (bands at 76 k-points) on 4 vCPUs (AMD EPYC).", "Our DFT code, HSE06 single point (8 atoms, 54 k-points): 24 s on 16 vCPUs (AMD EPYC).", "Our DFT code, r²SCAN single point with band energies (8 atoms, 96 k-points, bands at 4 k-points): 11 s on 4 vCPUs (Intel Xeon).", "Our DFT code, r²SCAN DFPT Γ-point phonons, permittivity and Born charges with their ground state (8 atoms, 80 k-points, 539-point k-mesh for the density and further k-points of its own for the field's response): 2.6 min on 16 vCPUs (Intel Xeon).", "pydefect, finite-size charge corrections, 12 runs: 2 to 3 s each on 4 vCPUs (Intel Xeon), summing to 28 s.", "Its runs, timed or not, include those on the perfect crystal, and any on an element, but not those behind its hull of competing phases."]}}